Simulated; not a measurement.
{"formula": "Ti6SnSb", "space_group": "Pm-3", "property": "relaxed structure and formation energy", "method": {"name": "r²SCAN", "program": "dft", "known_error": "On alloys and other crystals with few anions or none in our tests, it missed measured formation enthalpies by 0.05 eV per atom and volumes by 1.5% on average. Its competing phases and elements may have used any of our builds. Put on one zero, their energies agreed within 0.13 meV per atom in nine of ten, but about one magnetic run in fifty ended in another state."}, "notes": ["A learned potential took the relaxation's first steps, and DFT finished it. No distortion of lower symmetry was looked for, except any that an order of spins or orbitals brings, so the crystal may be unstable against one.", "The values with spin–orbit coupling rest on a further run, with no atom moved and the spins started along c. All the others leave it out.", "The hull is built from a list of measured and predicted phases of these elements, in the same method. Most of those were relaxed by a learned potential and then loosely by DFT, which in a few left the potential's cell as it was.", "In our tests the cohesive energies of 22 transition metals missed by 0.4 eV per atom on average, and a compound carries its elements' errors in proportion.", "The states at the Fermi level are averaged over about 0.1 eV.", "The formation energy is relative to ω-Ti (lower in r²SCAN than its usual form), grey Sn and rhombohedral Sb.", "Our list of phases has no other structure of this formula, so none was compared.", "r²SCAN puts grey tin, the reference for Sn, about 0.1 eV per atom too far below white tin, the metal (against the real difference in Mehl et al., arXiv:2010.07168). So a metal's formation energy can be about 0.1 eV too high for each Sn atom, as our fit to measured intermetallics also finds, with a wide scatter. That changes its energy above the hull only where elemental Sn is a competing phase.", "r²SCAN can give a metal moments that are too large, or that the real one lacks, and can choose the wrong order."], "structure": {"cell": {"a": 5.25}, "sites": [["Ti", "6f", 0.2489, 0, 0.5], ["Sn", "1a", 0, 0, 0], ["Sb", "1b", 0.5, 0.5, 0.5]], "relaxed_in": "r²SCAN", "before_relaxation": {"source": "a calculated one from the Open Quantum Materials Database", "space_group": "Pm-3", "cell": {"a": 5.213}, "sites": [["Ti", "6f", 0.2496, 0, 0.5], ["Sn", "1a", 0, 0, 0], ["Sb", "1b", 0.5, 0.5, 0.5]]}}, "values": {"formation_energy_eV_per_atom": -0.39, "energy_above_hull_meV_per_atom": 4, "cohesive_energy_eV_per_atom": 4.63, "band_gap_eV": 0.0, "states_at_fermi_level_per_eV_per_atom": 1.01, "unenhanced_sommerfeld_coefficient_mJ_per_K2_per_mol_of_atoms": 2.39, "density_g_per_cm3": 6.06, "volume_Å3_per_atom": 18.09, "magnetic_order": "ferromagnetic", "kind_of_order_is_decided_in_this_method": true, "net_moment_μB_per_formula_unit": 6.21, "formation_energy_with_spin_orbit_eV_per_atom": -0.389, "band_gap_with_spin_orbit_eV": 0.0, "states_at_fermi_level_with_spin_orbit_per_eV_per_atom": 1.02, "dimensions_of_bonding": 3, "is_polar": false, "nearest_neighbours_Å": {"Ti–Ti": 2.61, "Ti–Sn": 2.93, "Ti–Sb": 2.94}, "neighbours": {"Ti": "10 Ti (1 at 2.61, 1 at 2.64 and 8 at 3.21 Å), 2 Sn at 2.93 Å and 2 Sb at 2.94 Å", "Sn": "12 Ti at 2.93 Å [icosahedron]", "Sb": "12 Ti at 2.94 Å [icosahedron]"}, "lowest_mixture_of_other_formulas": [{"formula": "Ti3Sb", "space_group": "Pm-3n", "share_of_atoms": 0.5, "formation_energy_eV_per_atom": -0.444, "structure_is_from": "the Materials Project"}, {"formula": "Ti3Sn", "space_group": "Pm-3n", "share_of_atoms": 0.5, "formation_energy_eV_per_atom": -0.344, "structure_is_by_analogy": true}], "energy_above_that_mixture_meV_per_atom": 4}, "notes_on_the_results": {"notes": ["The relaxed crystal is itself among the listed phases, one from OQMD."]}, "run_times": {"relaxation_and_ground_state": ["The learned potential PET-MAD, first guess at the structure, which DFT may not use (8 atoms): 14 s on 4 vCPUs (AMD EPYC).", "r²SCAN single point, 5 runs (8 atoms): from 8 s (54 k-points, spin-polarised) to 26 s (864 k-points, spin-polarised) on 4 vCPUs (AMD EPYC), summing to 83 s.", "r²SCAN single point, 6 runs (16 atoms, spin-polarised): from 10 s (6×6×6 k-mesh, light settings) to 48 s (432 k-points) on 16 vCPUs (AMD EPYC), summing to 2.7 min.", "r²SCAN relaxation, 2 runs (spin-polarised): 11 s (8 atoms, 250 k-points, 6 steps) and 32 s (16 atoms, 128 k-points, 5 steps) on 16 vCPUs (AMD EPYC).", "r²SCAN single point, 2 runs (spin-polarised, light settings): 36 s (8 atoms, 432 k-points) and 73 s (16 atoms, 216 k-points) on 16 vCPUs (AMD EPYC).", "r²SCAN single point (8 atoms, 432 k-points, spin-polarised, light settings): 8.2 min on 4 vCPUs (AMD EPYC).", "r²SCAN single point with band energies (8 atoms, 864 k-points, bands at 100 k-points, spin-polarised): 14 s on 16 vCPUs (AMD EPYC).", "r²SCAN single point with density of states (8 atoms, 128 k-points, 1,024-point k-mesh for the density of states, spin-polarised): 19 s on 4 vCPUs (AMD EPYC).", "r²SCAN+SOC single point with density of states (8 atoms, 128 k-points, 1,024-point k-mesh for the density of states): 1.7 min on 16 vCPUs (AMD EPYC).", "Together these used 2.6 vCPU-hours."]}}